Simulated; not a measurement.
{"formula": "SrLaAuSe3", "space_group": "P2_1/m", "property": "relaxed structure and formation energy", "method": {"name": "r²SCAN+rVV10", "program": "dft"}, "notes": ["DFT took every step of the relaxation. No distortion of lower symmetry was looked for, except any that an order of spins or orbitals brings, so the crystal may be unstable against one.", "The values with spin–orbit coupling rest on a further run, with no atom moved. All the others leave it out.", "The hull is built from a list of measured and predicted phases of these elements, in the same method. Most of those were relaxed by a learned potential and then loosely by DFT, which in a few left the potential's cell as it was.", "In our tests the cohesive energies of 22 transition metals missed by 0.4 eV per atom on average, and a compound carries its elements' errors in proportion.", "A label such as Se1 counts that element's sites, in the structure's order.", "The formation energy is relative to fcc Sr (ferromagnetic in r²SCAN+rVV10, unlike the real metal; the moments lower that metal by about 8 meV per Sr atom), double hcp La, fcc Au and trigonal Se.", "Our list of phases has no other structure of this formula, so none was compared."], "caution": "Some of these results are doubtful; see the notes after them.", "structure": {"cell": {"a": 8.062, "b": 4.226, "c": 10.018, "beta": 103.92}, "sites": [["Sr", "2e", 0.2562, 0.25, 0.2966], ["La", "2e", 0.7035, 0.25, 0.1599], ["Au", "2e", 0.1081, 0.25, 0.586], ["Se", "2e", 0.0323, 0.25, 0.8274], ["Se", "2e", 0.5672, 0.25, 0.8534], ["Se", "2e", 0.7088, 0.25, 0.4618]], "relaxed_in": "r²SCAN+rVV10", "before_relaxation": {"source": "a calculated one from the Open Quantum Materials Database", "space_group": "P2_1/m", "cell": {"a": 8.195, "b": 4.218, "c": 10.052, "beta": 104.74}, "sites": [["Sr", "2e", 0.2445, 0.25, 0.2893], ["La", "2e", 0.6967, 0.25, 0.1631], ["Au", "2e", 0.1067, 0.25, 0.5884], ["Se", "2e", 0.043, 0.25, 0.8341], ["Se", "2e", 0.5718, 0.25, 0.8538], ["Se", "2e", 0.7121, 0.25, 0.4654]]}}, "values": {"formation_energy_eV_per_atom": -1.718, "energy_above_hull_meV_per_atom": 99, "cohesive_energy_eV_per_atom": 4.73, "band_gap_eV": 0.44, "gap_is_direct": true, "least_direct_gap_eV": 0.44, "density_g_per_cm3": 6.62, "volume_Å3_per_atom": 27.61, "magnetic_order": "none", "formation_energy_with_spin_orbit_eV_per_atom": -1.714, "band_gap_with_spin_orbit_eV": 0.4, "least_direct_gap_with_spin_orbit_eV": 0.4, "dimensions_of_bonding": 3, "is_polar": false, "nearest_neighbours_Å": {"Au–Se": 2.63, "La–Se": 2.98, "Sr–Se": 3.13}, "neighbours": {"Sr": "7 Se (2 at 3.13, 4 at 3.17 and 1 at 3.63 Å) and 1 Au at 3.39 Å", "La": "6 Se at 2.98 to 3.02 Å and 2 Au at 3.37 Å [LaSe₆ octahedron, angles 83 to 97°]", "Au": "4 Se (1 at 2.63, 2 at 2.69 and 1 at 3.16 Å), 2 Au at 3.00 Å, 2 La at 3.37 Å and 1 Sr at 3.39 Å", "Se1": "1 Au at 2.63 Å, 2 La at 2.98 Å and 2 Sr at 3.17 Å", "Se2": "3 La (1 at 3.00 and 2 at 3.02 Å) and 2 Sr at 3.13 Å", "Se3": "3 Au (2 at 2.69 and 1 at 3.16 Å, the nearest two 104° apart), 1 La at 3.01 Å and 3 Sr (2 at 3.17 and 1 at 3.63 Å)"}, "lowest_mixture_of_other_formulas": [{"formula": "LaSe2", "space_group": "P2_1/c", "share_of_atoms": 0.5, "formation_energy_eV_per_atom": -2.043, "structure_is_from": "the Materials Project"}, {"formula": "SrSe", "space_group": "Fm-3m", "share_of_atoms": 0.333, "formation_energy_eV_per_atom": -2.388, "structure_is_from": "the Materials Project"}, {"formula": "Au", "share_of_atoms": 0.167}], "energy_above_that_mixture_meV_per_atom": 99, "lower_form_from_a_second_start": {"space_group": "P2_1/m", "cell": {"a": 8.679, "b": 4.227, "c": 9.324, "beta": 102.73}, "sites": [["Sr", "2e", 0.1876, 0.25, 0.2338], ["La", "2e", 0.6768, 0.25, 0.1751], ["Au", "2e", 0.1025, 0.25, 0.5757], ["Se", "2e", 0.0873, 0.25, 0.8606], ["Se", "2e", 0.5733, 0.25, 0.8418], ["Se", "2e", 0.7466, 0.25, 0.5005]]}}, "notes_on_the_results": {"notes": ["With a gap as narrow as this crystal's, r²SCAN+rVV10 can put the wrong valley lowest, as it does in Ge.", "Through its 7 Se, Sr shares faces with 2 Sr and 1 La, edges with 2 Sr, 1 La and 3 Au, and corners with 8 La and 5 Au. Through its 6 Se, La shares a face with 1 Sr, edges with 1 Sr, 4 La and 2 Au, and corners with 8 Sr and 1 Au. Through its 4 Se, Au shares edges with 3 Sr, 2 La and 2 Au, and corners with 5 Sr, 1 La and 2 Au (Au–Se–Au 104°).", "Started from a learned potential's guess instead, DFT relaxes the crystal into another form, with space group P2_1/m and 27.81 Å³ per atom, which is 4 meV per atom lower.", "Neighbours in that form: Sr has 7 Se at 3.15 to 3.40 Å and 1 Au at 3.43 Å. La has 6 Se (1 at 2.96, 4 at 3.01 and 1 at 3.04 Å) and 2 Au at 3.40 Å [LaSe₆ octahedron, angles 84 to 97°]. Au has 4 Se (2 at 2.66, 1 at 2.69 and 1 at 3.01 Å), 2 Au at 2.92 Å, 2 La at 3.40 Å and 1 Sr at 3.43 Å. Se1 has 1 Au at 2.69 Å, 2 La at 3.01 Å and 3 Sr (2 at 3.16 and 1 at 3.40 Å). Se2 has 3 La (2 at 3.01 and 1 at 3.04 Å) and 2 Sr at 3.15 Å. Se3 has 3 Au (2 at 2.66 and 1 at 3.01 Å), 1 La at 2.96 Å and 2 Sr at 3.21 Å.", "The other values and the later notes are of the crystal, and not of that form.", "No moments survive from a start with parallel spins.", "The band gap is direct, at Γ.", "Spin–orbit coupling changes the gap by at most a third, and on average narrows the direct gaps by under a third of the least one, so the bands are taken not to be inverted by it.", "In r²SCAN+rVV10, a gap as narrow as this crystal's is often half the real one, or less."], "on_the_method": {"known_error": "On compounds with a large volume per atom in our tests, it missed measured formation enthalpies by 0.06 eV per atom and volumes by 1.7% on average. Its competing phases and elements may have used any of our builds. Put on one zero, their energies agreed within 0.13 meV per atom in nine of ten, but about one magnetic run in fifty ended in another state."}}, "run_times": {"relaxation_and_ground_state": ["The learned potential PET-MAD, first guess at the structure, which DFT may not use (12 atoms): 13 s on 4 vCPUs (AMD EPYC).", "r²SCAN+rVV10 single point, 3 runs (12 atoms): from 11 s (30 k-points, spin-polarised) to 12 s (36 k-points) on 4 vCPUs (AMD EPYC), summing to 34 s.", "r²SCAN+rVV10 single point, 5 runs (12 atoms): from 10 s (144 k-points) to 11 s (120 k-points) on 16 vCPUs (AMD EPYC), summing to 54 s.", "r²SCAN+rVV10 relaxation, 3 runs (12 atoms): from 12 s (30 k-points, 4 steps) to 20 s (60 k-points, 7 steps) on 16 vCPUs, summing to 50 s.", "r²SCAN+rVV10 single point with band energies (12 atoms, 72 k-points, bands at 136 k-points): 18 s on 16 vCPUs (AMD EPYC).", "r²SCAN+rVV10 single point with band energies (12 atoms, 72 k-points, bands at 5 k-points): 16 s on 4 vCPUs (AMD EPYC).", "r²SCAN+rVV10+SOC single point with band energies, 2 runs (12 atoms, 36 k-points): 14 s (with a search for the band edges over many further k-points) and 20 s (bands at 11 k-points) on 16 vCPUs (AMD EPYC).", "Together these used 46 vCPU-minutes."]}}